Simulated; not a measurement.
{"formula": "C30H25BBr3N6Tl", "space_group": "R3", "property": "relaxed structure and formation energy", "method": {"name": "r²SCAN+rVV10", "program": "dft", "known_error": "On molecular and organic crystals with hydrogen in our tests, none with a Hubbard U, it put 14 formation energies 0.1 eV per atom below their measured enthalpies, and made volumes 5% too small, on average. Its competing phases and elements may have used any of our builds. Put on one zero, their energies agreed within 0.13 meV per atom in nine of ten, but about one magnetic run in fifty ended in another state."}, "notes": ["The values with spin–orbit coupling rest on a further run, with no atom moved. All the others leave it out.", "The hull is built from a list of measured and predicted phases of these elements, in the same method. Most of those were relaxed by a learned potential and then loosely by DFT, which in a few left the potential's cell as it was.", "Without spin–orbit coupling, which lowers free atoms of Tl, Pb, Bi and Po, the cohesive energy is too high.", "The formation energy leaves out zero-point energy, which matters with so much hydrogen.", "The cohesive energy is relative to free atoms, and not to free molecules.", "An organic compound can lie far above the hull and still keep, since its bonds change only over high barriers.", "The groups are judged by their atoms' distances, and leave out bonds to metals.", "A label such as C1 counts that element's sites, in the structure's order.", "Our list of phases has no other structure of this formula, so none was compared.", "Without spin–orbit coupling, the gap in r²SCAN+rVV10 of a halide of Tl or Pb is typically about 10% too narrow."], "values": {"formation_energy_eV_per_atom": -0.013, "energy_above_hull_meV_per_atom": 272, "cohesive_energy_eV_per_atom": 5.04, "band_gap_eV": 3.59, "gap_is_direct": false, "least_direct_gap_eV": 3.61, "density_g_per_cm3": 2.1, "volume_Å3_per_atom": 11.09, "magnetic_order": "none", "formation_energy_with_spin_orbit_eV_per_atom": -0.011, "band_gap_with_spin_orbit_eV": 3.52, "least_direct_gap_with_spin_orbit_eV": 3.54, "covalent_groups_of_non_metals_per_formula_unit": {"C30H25BBr3N6": 1}, "dimensions_of_bonding": 0, "is_polar": true, "nearest_neighbours_Å": {"C–H": 1.08, "B–H": 1.2, "C–N": 1.34, "C–C": 1.39, "C–Br": 1.88, "Tl–N": 2.59}, "neighbours": {"Tl": "3 N at 2.59 Å [distorted TlN₃ trigonal pyramid]", "B": "1 H at 1.20 Å and 3 N at 1.54 Å", "C1, C2, C3, C6 and C7": "1 H at 1.08 Å and 2 C at 1.39 to 1.40 Å (C–C–C 119 to 121°)", "C4": "3 H at 1.09 Å and 1 C at 1.48 Å", "C5 and C9": "1 N at 1.34 to 1.35 Å and 2 C at 1.39 to 1.48 Å", "C8": "2 C at 1.39 and 1.41 Å (107° apart) and 1 Br at 1.88 Å", "C10": "3 C (2 at 1.40 and 1 at 1.46 Å)", "N1": "1 C at 1.35 Å, 1 N at 1.35 Å (C–N–N 111°) and 1 B at 1.54 Å", "N2": "1 C at 1.34 Å, 1 N at 1.35 Å (C–N–N 107°) and 1 Tl at 2.59 Å", "H1": "1 B at 1.20 Å", "H2, H3, H4, H5, H6, H7, H8 and H9": "1 C at 1.08 to 1.09 Å", "Br": "1 C at 1.88 Å"}, "lowest_mixture_of_other_formulas": [{"formula": "C", "share_of_atoms": 0.424}, {"formula": "NH3", "space_group": "P2_13", "share_of_atoms": 0.182, "formation_energy_eV_per_atom": -0.365, "structure_is_from": "the Materials Project"}, {"formula": "NH4Br", "space_group": "P-43m", "share_of_atoms": 0.182, "formation_energy_eV_per_atom": -0.6, "structure_is_from": "the Materials Project"}, {"formula": "CH4", "space_group": "I-43m", "share_of_atoms": 0.151, "formation_energy_eV_per_atom": -0.258, "structure_is_from": "the Materials Project"}, {"formula": "BN", "space_group": "P6_3/mmc", "share_of_atoms": 0.03, "formation_energy_eV_per_atom": -1.409, "structure_is_from": "the Materials Project"}, {"formula": "TlBr", "space_group": "Pm-3m", "share_of_atoms": 0.03, "formation_energy_eV_per_atom": -0.954, "structure_is_from": "the Materials Project"}], "energy_above_that_mixture_meV_per_atom": 272}, "structure": {"cell": {"a": 17.926, "c": 7.891}, "sites": [["Tl", "3a", 0, 0, -0.0019], ["B", "3a", 0, 0, 0.4569], ["C", "9b", 0.0966, 0.4161, 0.4807], ["C", "9b", 0.107, 0.351, 0.4086], ["C", "9b", 0.138, 0.4547, 0.6314], ["C", "9b", 0.1586, 0.1472, 0.641], ["C", "9b", 0.1614, 0.1185, 0.4662], ["C", "9b", 0.1596, 0.3252, 0.4882], ["C", "9b", 0.1624, 0.7988, 0.639], ["C", "9b", 0.184, 0.7457, 0.0162], ["C", "9b", 0.1965, 0.0963, 0.2053], ["C", "9b", 0.1908, 0.4288, 0.713], ["N", "9b", 0.0934, 0.0509, 0.391], ["N", "9b", 0.114, 0.0369, 0.2337], ["H", "3a", 0, 0, 0.6088], ["H", "9b", 0.0123, 0.4202, 0.9577], ["H", "9b", 0.0425, 0.2054, 0.0227], ["H", "9b", 0.0578, 0.5602, 0.0979], ["H", "9b", 0.0475, 0.2778, 0.7535], ["H", "9b", 0.0541, 0.8951, 0.6583], ["H", "9b", 0.101, 0.7578, 0.6991], ["H", "9b", 0.1272, 0.679, 0.336], ["H", "9b", 0.1516, 0.0985, 0.7331], ["Br", "9b", 0.0925, 0.7661, 0.0564]], "relaxed_in": "r²SCAN+rVV10", "before_relaxation": {"source": "a measured one from the Crystallography Open Database", "space_group": "R3", "cell": {"a": 18.334, "c": 8.047}, "sites": [["Tl", "3a", 0, 0, 0], ["B", "3a", 0, 0, 0.4518], ["C", "9b", 0.096, 0.4186, 0.4986], ["C", "9b", 0.1095, 0.3574, 0.4231], ["C", "9b", 0.139, 0.4573, 0.6434], ["C", "9b", 0.1546, 0.1468, 0.6308], ["C", "9b", 0.1575, 0.1179, 0.4604], ["C", "9b", 0.1623, 0.3344, 0.4931], ["C", "9b", 0.1681, 0.7964, 0.6395], ["C", "9b", 0.1864, 0.7425, 0.0133], ["C", "9b", 0.1922, 0.0944, 0.2053], ["C", "9b", 0.1919, 0.4331, 0.7176], ["N", "9b", 0.0905, 0.0514, 0.3859], ["N", "9b", 0.1121, 0.0376, 0.2317], ["H", "3a", 0, 0, 0.5807], ["H", "9b", 0.001, 0.4164, 0.991], ["H", "9b", 0.0341, 0.201, 0.0245], ["H", "9b", 0.0399, 0.5439, 0.1095], ["H", "9b", 0.0411, 0.2747, 0.7854], ["H", "9b", 0.0496, 0.89, 0.6384], ["H", "9b", 0.1159, 0.7602, 0.6866], ["H", "9b", 0.137, 0.6778, 0.3224], ["H", "9b", 0.1447, 0.1031, 0.7088], ["Br", "9b", 0.098, 0.7639, 0.0521]]}}, "measured": ["Measured at 298 K: a = 18.334 Å and c = 8.047 Å (Inorganic Chemistry, 2007; COD 4307169). The relaxed volume is 6.2% smaller. In the measured cell, the relaxed fractional coordinates put every atom but H within 0.16 Å of its measured place, and every H within 0.33 Å. A measured place of H is often rough, above all where it was found with X-rays, which hardly see H and put it too near the atom that it is bonded to."], "notes_on_the_results": {"notes": ["DFT reaches this structure both by itself and after a learned potential has taken the relaxation's first steps. No distortion of lower symmetry was looked for, except any that an order of spins or orbitals brings, so the crystal may be unstable against one.", "Its volume ends 6% smaller than in the measured structure from which it began. The calculation leaves out thermal and zero-point expansion.", "The strongest bonds, judged by their lengths, form separate TlBC₃₀N₆H₂₅Br₃ groups, and the shortest contact between those is H–H at 2.29 Å. Between atoms other than H it is C–C at 3.40 Å.", "The formation energy is relative to hcp Tl, α-rhombohedral B, graphite, N₂ molecules, H₂ molecules and solid Br₂.", "No moments survive from a start with parallel spins.", "The band gap is indirect, from a point near k = (1, −0.94, 0.13) to a point near k = (1, 0, 0.14). At their nearest, the two edges' k-points lie 0.22 Å⁻¹ apart. The least direct gap lies at a point near k = (0.92, 0, 0.1). Here k is in the reciprocal axes of the conventional cell."]}, "run_times": {"relaxation_and_ground_state": ["The learned potential PET-MAD, first guess at the structure, which DFT may not use (66 atoms): 40 s on 4 vCPUs (Intel Xeon).", "r²SCAN+rVV10 single point, 3 runs (66 atoms, 3×3×3 k-mesh): from 13 s to 16 s (both of those: spin-polarised) on 16 vCPUs, summing to 44 s.", "r²SCAN+rVV10 relaxation, 3 runs (66 atoms): from 22 s (3×3×3 k-mesh, 11 steps) to 35 s (80 k-points, 2 steps) on 16 vCPUs, summing to 84 s.", "r²SCAN+rVV10 single point with band energies, 3 runs (66 atoms, 3×3×3 k-mesh): from 25 s (bands at 19 k-points) to 41 s (bands at 34 k-points) on 16 vCPUs (Intel Xeon), summing to 97 s.", "r²SCAN+rVV10+SOC single point with band energies (66 atoms, 3×3×3 k-mesh, bands at 10 k-points): 48 s on 16 vCPUs (Intel Xeon).", "Together these used 75 vCPU-minutes."]}}